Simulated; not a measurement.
{"material": "amorphous Ni₅₁Ta₄₉", "nominal_atomic_percent": {"Ni": 51.0, "Ta": 49.0}, "how_its_cells_were_made": "The learned potential PET-MAD-S 1.6 cooled 6 melts of about 100 atoms (starting temperature 2200 to 2400 K) at 17 to 19 K/ps, with its pressure corrected to DFT's, to 45% of their starting temperature, and then to 300 K in a few ps. VASP, in r²SCAN at one k-point, without spin, then relaxed each glass's atoms and volume at 0 K. So fast a quench leaves more disorder than a real glass has, and the composition may really crystallise or unmix.", "cell": "Number 1 of 6. One cell's values scatter about the glass's.", "atoms_in_the_cell": {"Ni": 50, "Ta": 48}, "structure": {"method": "A learned potential's quench, relaxed in r²SCAN by VASP.", "cubic_cell_side_angstrom": 11.178, "positions_angstrom": {"Ni": [[1.11, 3.13, 6.55], [7.66, 1.98, 3.48], [3.35, 3.2, 7.37], [10.7, 8.02, 5.29], [6.25, 5.08, 10.64], [9.79, 2.52, 5.83], [10.17, 10.95, 0.01], [4.06, 7.44, 3.25], [9.42, 1.68, 9.74], [5.32, 3.78, 6.12], [2.46, 9.55, 2.47], [6.77, 10.73, 3.46], [3.3, 2.7, 4.92], [11.1, 1.65, 8.05], [8.87, 9.44, 6.71], [4.59, 10.91, 2.11], [3.27, 0.11, 9.06], [6.93, 3.62, 8.03], [8.56, 0.01, 2.01], [7.45, 3.86, 1.6], [8.72, 4.0, 10.5], [4.49, 1.65, 10.57], [5.04, 3.59, 0.94], [0.72, 9.29, 0.47], [4.76, 10.43, 7.12], [2.82, 2.9, 0.54], [0.56, 1.52, 0.07], [6.6, 9.97, 1.24], [7.3, 2.57, 5.83], [6.87, 10.08, 8.51], [8.21, 7.51, 5.18], [10.9, 6.99, 0.73], [11.06, 3.46, 10.09], [4.84, 8.4, 8.74], [8.27, 0.44, 5.23], [1.41, 4.08, 4.2], [3.98, 2.21, 2.59], [10.27, 4.51, 1.04], [0.68, 5.55, 2.47], [7.52, 5.65, 3.38], [1.3, 7.17, 6.69], [11.17, 9.05, 7.66], [4.57, 8.61, 1.16], [10.33, 5.78, 9.88], [0.28, 8.51, 2.82], [3.03, 6.63, 8.22], [9.88, 1.24, 3.64], [2.91, 9.2, 10.48], [9.62, 10.63, 8.71], [2.74, 0.52, 3.64]], "Ta": [[3.25, 4.76, 2.62], [8.38, 6.18, 0.82], [4.15, 3.97, 9.67], [1.19, 4.99, 8.23], [6.84, 2.51, 10.21], [1.39, 9.74, 5.01], [2.46, 9.27, 7.82], [9.26, 8.9, 1.27], [9.28, 2.12, 1.05], [2.67, 0.3, 0.71], [9.94, 6.85, 7.41], [5.68, 6.5, 4.9], [1.55, 5.01, 11.14], [10.98, 5.16, 5.56], [6.25, 1.39, 1.57], [0.21, 11.05, 2.27], [6.71, 7.99, 10.69], [7.92, 5.87, 9.06], [5.82, 3.76, 3.67], [9.5, 3.82, 3.5], [2.02, 2.24, 9.27], [9.78, 6.74, 3.28], [9.31, 9.68, 4.03], [1.02, 7.52, 9.71], [3.99, 7.91, 6.26], [0.88, 2.88, 2.07], [8.08, 1.03, 7.63], [3.99, 6.66, 10.45], [7.86, 10.99, 10.6], [7.93, 5.06, 6.05], [5.11, 10.43, 10.4], [4.27, 9.71, 4.2], [5.36, 1.16, 4.78], [5.53, 6.05, 1.69], [0.8, 10.7, 9.5], [7.01, 8.19, 2.87], [2.26, 7.4, 1.33], [2.69, 0.72, 6.54], [9.35, 8.34, 9.74], [5.33, 5.66, 7.76], [10.68, 0.03, 6.35], [1.86, 7.02, 4.23], [7.01, 7.75, 7.47], [3.13, 5.11, 5.82], [5.23, 1.64, 7.89], [0.84, 1.7, 4.57], [9.7, 3.83, 7.98], [6.63, 9.65, 5.68]]}}, "density": {"method": "The volume that VASP's r²SCAN gave after the learned potential's quench.", "known_error": "Against 31 measured amorphous metals it was 3% high on average, and its root-mean-square error in a change was 9%.", "g_per_cm3": 13.8}, "resistivity": {"method": "Calculated by the Kubo–Greenwood formula, in r²SCAN without spin, by our plane-wave PAW DFT code, at 500 eV on a shifted 3×3×3 mesh. The formula's delta function is broadened to a half-width of 0.1 eV at 1/e of its height. The conductivity is averaged over the axes. The structure is VASP's relaxed one, with no thermal motion, so the temperature enters only by the Fermi function. Spin–orbit coupling, localisation beyond the cell, and a real sample's impurities, voids and surfaces are left out.", "known_error": "It narrowly missed our bar on 93 measured amorphous metals with under 40% of Mn, Fe and Co. It was about 10% low on average, and the root-mean-square error of the logarithm was 26% (32% among films), against 53% for one constant. By a split made afterwards, the 71 that are based on transition metals give 21% against 28%, with 83% of clearly different pairs in the right order, where our bar is 85%. All ten that measure over 300 µΩ cm came out at 0.4 to 0.7 of that. Only one of the 93 held nitrogen, and none was a boride or phosphide of an early transition metal.", "at_300_k_microohm_cm": 155.0, "at_other_broadenings_microohm_cm": {"0.05 eV": 158.0, "0.2 eV": 159.0, "0.4 eV": 154.0}, "notes_on_the_results": {"cautions": ["Among the checked alloys that were calculated at 100 to 200 µΩ cm, one constant did as well as this method (22%), so a small difference from another such alloy may not be real."]}}, "density_of_states": {"method": "Our sums over the same levels, in r²SCAN without spin, by our plane-wave PAW DFT code, each broadened by exp(−x²/s²) with s = 0.15 eV, and counting both spins.", "known_error": "It wasn't checked against measurements. A measured Sommerfeld coefficient is larger than the bare one, by the electrons' coupling to vibrations and spins.", "at_the_fermi_level_per_ev_and_atom": 0.81}, "run_times": ["r²SCAN ground state and Kubo–Greenwood sums in our DFT code (98 atoms): 332 s on 16 vCPUs (AMD EPYC)."]}